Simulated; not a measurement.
{"formula": "Ba3Zn3Bi", "space_group": "P6_3/m", "property": "plasma frequency and Fermi velocity", "method": {"name": "r²SCAN", "program": "The DFT code and BoltzTraP2 26.3.1", "known_error": "In our tests on 28 metals, its plasma frequencies missed the measured ones by 13% in the median and were mostly too high, most of all in the magnets Fe and FeSn, at 1.7 and 2.6 times the measured."}, "notes": ["BoltzTraP2 interpolated the bands from 7954 irreducible k-points. The sums over the Fermi surface are at 300 K, without spin–orbit coupling. The plasma frequency is Drude's, unscreened. All electrons are taken to have one mean free path λ, which isn't calculated. Correlations that make electrons heavier are left out."], "caution": "Some of these results are doubtful; see the notes after them.", "values": {"plasma_frequency_eV": 2.19, "rms_fermi_velocity_1e5_m_per_s": 3.98, "resistivity_times_mean_free_path_1e-16_ohm_m2": 43.9, "lowest_plasma_frequency_eV": 0.62, "highest_plasma_frequency_eV": 3.68, "resistivity_times_mean_free_path_along_best_axis_1e-16_ohm_m2": 15.7, "resistivity_times_mean_free_path_along_worst_axis_1e-16_ohm_m2": 423}, "structure": {"cell": {"a": 10.95, "c": 4.706}, "sites": [["Ba", "6h", 0.4082, 0.0998, 0.25], ["Zn", "6h", 0.0274, 0.877, 0.25], ["Bi", "2c", "1/3", "2/3", 0.25]], "relaxed_in": "r²SCAN", "starting_structure": "a calculated one from the Alexandria database"}, "ground_state": {"method": "r²SCAN", "program": "dft", "energy_above_hull_meV_per_atom": 86, "magnetic_order": "none"}, "notes_on_the_results": {"notes": ["The plasma frequency is 0.62 eV in the ab plane and 3.68 along c, with a root mean square of 2.19. On their own k-mesh, these sums have 0.40 states per eV and atom at the Fermi level.", "The resistivity times λ is 423 × 10⁻¹⁶ Ω m² in the ab plane and 15.7 along c, with a harmonic mean of 43.9.", "Its free electrons move almost only along one direction. Such a metal often opens a gap by a Peierls distortion, which needs a larger cell or less symmetry than the relaxation allows."]}, "run_times": {"this_property": ["r²SCAN single point with band energies, 17 runs (14 atoms, 144 k-points): from 12 s (bands at 30 k-points) to 2.6 min (bands at 1,988 k-points) on 16 vCPUs, summing to 20 min.", "BoltzTraP2, band interpolation and Boltzmann transport, 6 runs (14 atoms, 6 bands): from 3 s (30 irreducible k-points) to 80 s (2,842 irreducible k-points) on 4 vCPUs (AMD EPYC), summing to 1.7 min.", "BoltzTraP2, band interpolation and Boltzmann transport (14 atoms, 6 bands, 7,954 irreducible k-points): 4.1 min on 32 vCPUs (Intel Xeon).", "Together these used 7.6 vCPU-hours."]}}